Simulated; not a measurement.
{"formula": "Be(NH3)4Cl2", "space_group": "Pna2_1", "property": "orbital make-up of the electronic states", "method": {"name": "r²SCAN+rVV10, with Löwdin's projections of the states", "program": "our DFT code", "known_error": "In our tests on 61 crystals, our DFT code and VASP agreed within 0.05 eV on a centre and 1 point on a share nine times in ten, but another choice of orbitals often changes a share by 10 to 60% of itself, and typically moves a centre by 0.1 eV, or by 0.3 for an early metal's d and 0.7 for a metal's p."}, "notes": ["Our DFT code projects the states on free atoms' orbitals, made orthogonal by Löwdin's method, and our own script averages over energy, so counts and shares are approximate.", "A shell's centre is the mean energy of the middle 80% of its filled states, over all its element's atoms, and its marks are the means around their 10% and 90% points. Its count includes its share of the bonds, so a formally empty shell has one too.", "What a shell has below the lowest energy that is counted, as in the 2s bands of N, O and F, is left out, so its count can be short.", "Energies are from the valence-band top, and states are counted down to −12 eV. A shell may have gaps between its marks, so its centre is a mean and needn't be a level. Weight in a distant band can pull a mark far out, and the centre too.", "The shares of the highest filled and the lowest empty state are means over any states that are degenerate with them. Those within 0.3 eV can differ, since a flatter band nearby can outweigh that state.", "The remaining notes are on the crystal's structure and ground state.", "In a crystal of molecules, the gap in r²SCAN+rVV10 was typically 35 to 45% narrower than by G₀W₀ in our tests."], "caution": "Some of these results are doubtful; see the notes after them.", "values": {"filled_shells": {"N 2p": {"electrons_per_atom": 4.3, "centre_eV": -4.91, "lower_mark_eV": -6.4, "upper_mark_eV": -2.1}, "H 1s": {"electrons_per_atom": 0.5, "centre_eV": -5.92, "lower_mark_eV": -6.5, "upper_mark_eV": -3.7}, "Cl 3p": {"electrons_per_atom": 5.7, "centre_eV": -0.25, "lower_mark_eV": -0.7, "upper_mark_eV": -0.1}}, "shares_within_0.3_eV_of_the_valence_band_top_percent": {"Cl 3p": 93, "N 2p": 5, "H 1s": 1, "the rest": 1}, "shares_within_0.3_eV_of_the_conduction_band_bottom_percent": {"H 1s": 50, "N 2p": 2, "Cl 3p": 1, "the rest": 47}, "shares_of_the_highest_filled_state_percent": {"Cl 3p": 93, "N 2p": 5, "the rest": 1}, "shares_of_the_lowest_empty_state_percent": {"H 1s": 53, "N 2p": 2, "the rest": 46}}, "structure": {"cell": {"a": 9.271, "b": 11.74, "c": 6.61}, "sites": [["Be", "4a", 0.2447, 0.0773, 0.0013], ["N", "4a", 0.0583, 0.0944, 0.0078], ["N", "4a", 0.1783, 0.6237, 0.7233], ["N", "4a", 0.1892, 0.6592, 0.3078], ["N", "4a", 0.2143, 0.4357, 0.4647], ["H", "4a", 0.0035, 0.0186, 1.0095], ["H", "4a", 0.0263, 0.1385, 0.1334], ["H", "4a", 0.0231, 0.1379, 0.8835], ["H", "4a", 0.0738, 0.6485, 0.7022], ["H", "4a", 0.0795, 0.656, 0.2959], ["H", "4a", 0.134, 0.404, 0.5533], ["H", "4a", 0.1754, 0.559, 0.8279], ["H", "4a", 0.186, 0.4179, 0.3177], ["H", "4a", 0.2172, 0.7424, 0.3338], ["H", "4a", 0.1974, 0.8855, -0.0064], ["H", "4a", 0.2322, 0.6895, 0.7894], ["H", "4a", 0.2673, 0.1401, 0.6703], ["Cl", "4a", 0.0319, 0.1819, 0.5002], ["Cl", "4a", 0.1487, 0.3887, 0.9851]], "relaxed_in": "r²SCAN+rVV10", "starting_structure": "a calculated one from the Materials Project"}, "ground_state": {"method": "r²SCAN+rVV10", "program": "our DFT code", "energy_above_hull_meV_per_atom": 0, "magnetic_order": "none"}, "notes_on_the_results": {"notes": ["The rest of the states lies in shells that aren't named, such as most elements' outer s, or in no orbital, as between the atoms. At the conduction-band bottom it is so large that the named shells are a poor description."]}, "run_times": {"this_property": ["Our DFT code, r²SCAN+rVV10 single point with density of states (76 atoms, 36 k-points, 270-point k-mesh for the density of states): 2.6 min on 16 vCPUs (AMD EPYC)."]}}